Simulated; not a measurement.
{"fragment": "CH2NH", "formula": "CH3N", "face": "ZrSi₂(021)", "about": "Part of a network of reactions for the thermal atomic layer deposition of ZrSi2 on itself. The slab was cut from the crystal at rev-vdW-DF2's lattice (a = 3.698, b = 14.789, c = 3.674 Å), and is 8.9 Å thick, with its lowest 56% of atoms held and Si outermost. In rev-vdW-DF2 it had the lowest surface energy, by only 2.8%, of 36 endings of 9 low-index faces that aren't polar, each in its smallest cell, at chemical potentials midway between those of the film's equilibria with its two neighbouring solids. In rev-vdW-DF2's tests of this slab with Cl, CO and an adatom, a finer k-mesh than the energies' moved an energy of adsorption by up to 0.02 eV (1.3%), a wider cell (where the site was the same) by 0.03 eV (2.3%), and more held layers by 0.10 eV (7.1%), where the percentages are of those energies' mean size. By rev-vdW-DF2's static energies this ending would take up more Si even at the film's Si-poor limit, so a lone fragment here binds to a face that would probably be partly covered.", "method": "Plane-wave PAW DFT. rev-vdW-DF2 made the structures and vibrations, from starts that learned potentials proposed, and r²SCAN+rVV10, optB88-vdW and RPBE are single points on those structures. optB88-vdW is close kin to rev-vdW-DF2, so their agreement shows little, and RPBE has no dispersion, so it binds large fragments too weakly. A star marks what is adsorbed. Each fragment is alone in its cell on a clean face, where a film that grows is crowded and rough. Energies are electronic, with no zero-point energy unless they say so. The slab is Zr18Si36, with its lowest 30 atoms held, in a cell of 0.92 nm² by 25 Å, with a dipole correction. Its k-mesh is 2×2 shifted for structures and 3×3 for energies, which are extrapolated from a Gaussian smearing of 0.2 eV. Each energy had a search for lower electronic states. rev-vdW-DF2's also tested for a magnet, and the other methods have spin only where it found one. Free molecules and solids were relaxed in rev-vdW-DF2 too, in cells and meshes of their own, and each method has one cutoff for them and the slab. Atoms count as bonded within 1.22 times the sum of their covalent radii plus 0.1 Å, and hollows of different stacking aren't told apart. Wavenumbers are with the slab held still, so by the reduced mass the stretch of a bond to one of its atoms is too low, by up to about half where that atom is much the lighter.", "search": "The learned potential PET-MAD relaxed 40 starts, which were made by docking it at random sites. It then tried 16 changes to the lowest. Another learned potential relaxed 96 more starts. DFT relaxed 4 of the proposed structures.", "known_errors": ["Against 9 binding energies of H, O and small molecules on Ru, Rh and Ir, derived from measurements, the mean absolute error was 0.33 eV (29% of the mean size) in rev-vdW-DF2, 0.49 (43%) in r²SCAN+rVV10, 0.33 (29%) in optB88-vdW and 0.29 (25%) in RPBE. In rev-vdW-DF2, all of them were too strong. RPBE's error is mostly that of NH₃ and two alkanes, which it binds too weakly or not at all. In rev-vdW-DF2, 7 differences between them of over 0.2 eV (0.61 on average) were 25% off, and 100% had the right sign. So rev-vdW-DF2 missed our pass mark (0.2 eV and 25%, with differences under 50% off and 85% right in sign). Trends between faces are barely tested. No measured case had a halogen, a precursor or a large ligand, or was on Mo or a compound.", "A random 75 early fragments were searched again, about three times as hard and from another seed. In rev-vdW-DF2 that found a state over 0.1 eV lower (3% of a mean formation energy) in 6 of them, by at most 0.8 eV. The larger ones among them had had about 50 to 65 starts on PET-MAD, where later ones have 112."], "adsorption_energy_eV": {"reaction": "CH2NH(g) → CH2NH*", "rev-vdW-DF2": -1.94, "r²SCAN+rVV10": -2.15, "optB88-vdW": -1.91, "RPBE": -1.17, "range": "0.98 eV, 55% of their mean size (0.24 eV without RPBE)", "signs": "agree"}, "formation_energy_eV": {"reaction": "CH4(g) + NH3(g) → CH2NH* + 2 H2(g)", "rev-vdW-DF2": 0.46, "r²SCAN+rVV10": 0.54, "optB88-vdW": 0.44, "RPBE": 1.29, "range": "0.85 eV, 125% of their mean size (0.10 eV without RPBE)", "signs": "agree"}, "desorption": {"about": "Whole, by detailed balance with an ideal gas, assuming that every collision sticks with no barrier, on 15 sites a nm². It may react sooner. The adsorbate's atoms vibrate harmonically on a rigid slab, with imaginary modes and those under 50 cm⁻¹ raised to that, which understates the entropy of what is loosely bound.", "°C": [200, 300, 400], "rev-vdW-DF2_zero_point_change_on_adsorbing_eV": 0.08, "free_energy_of_adsorption_at_10_Pa_eV": {"rev-vdW-DF2": [-0.58, -0.3, -0.03], "r²SCAN+rVV10": [-0.78, -0.5, -0.23], "optB88-vdW": [-0.54, -0.26, 0.01], "RPBE": [0.2, 0.48, 0.75]}, "log10_rate_constant_per_s": {"rev-vdW-DF2": [-2.0, 1.5, 3.9], "r²SCAN+rVV10": [-4.1, -0.3, 2.4], "optB88-vdW": [-1.6, 1.8, 4.2], "RPBE": [6.3, 8.3, 9.7], "range": [10.4, 8.6, 7.3], "range_without_RPBE": [2.5, 2.1, 1.8]}}, "in_rev-vdW-DF2": {"bonded": "C to 1 Si; N to 1 Si and 1 Zr", "bonds_to_the_slab_Å": {"C1–Si(s)": [1.96], "N4–Si(s)": [1.88], "N4–Zr(s)": [2.37]}, "own_bonds_Å": {"C1–H2": 1.1, "C1–H3": 1.1, "C1–N4": 1.49, "N4–H5": 1.03}, "bader_charge_e": -1.28, "bader_charges_e": {"C1": -0.29, "H2": 0.03, "H3": 0.01, "N4": -1.39, "H5": 0.36}, "work_function_eV": {"clean": 4.95, "with_it": 4.34}, "d_band_centre_of_the_bonded_atoms_when_clean_eV": 1.29, "largest_move_of_a_slab_atom_Å": 0.15, "wavenumbers_cm-1": "163 276 334 450 521 696 715 935 1091 1157 1251 1395 2906 2978 3351", "poses_and_their_eV_above_it_on_the_structures_mesh": [["C to 1 Si; N to 1 Si and 1 Zr", 0.0], ["C to 1 Zr; N to 1 Si and 1 Zr", 0.13], ["C to 1 Si; N to 1 Si and 1 Zr", 0.18]], "structure_Å": "C1 0.00 0.00 1.14; H2 0.19 -0.80 1.87; H3 -0.69 0.74 1.58; N4 1.30 0.61 0.72; H5 1.97 0.64 1.50; Si(s) -0.61 -0.80 -0.54; Zr(s) 2.10 -0.41 -1.27; Si(s) 1.37 2.16 -0.33"}, "run_times": ["a search for a fragment's poses with the learned potential PET-MAD (59 atoms): 266 s on 16 vCPUs (Intel Xeon).", "relaxations with a learned potential, and not DFT (59 atoms): 18 s on one shared H100.", "rev-vdW-DF2 relaxation of a slab, 5 runs (54 to 59 atoms): 18 to 74 s each on 16 vCPUs (AMD EPYC, Intel Xeon).", "rev-vdW-DF2 single point on a slab, with a search for lower electronic states, 3 runs (54 to 59 atoms): 11 to 323 s each on 16 vCPUs (AMD EPYC, Intel Xeon).", "r²SCAN+rVV10 single point on a slab, with a search for lower electronic states, 2 runs (54 to 59 atoms): 105 to 250 s each on 16 vCPUs (Intel Xeon).", "optB88-vdW single point on a slab, with a search for lower electronic states, 2 runs (54 to 59 atoms): 50 s each on 16 vCPUs (Intel Xeon).", "RPBE single point on a slab, with a search for lower electronic states, 2 runs (54 to 59 atoms): 16 to 22 s each on 16 vCPUs (AMD EPYC, Intel Xeon).", "rev-vdW-DF2 force constants of an adsorbate by finite differences in the DFT code (59 atoms): 223 s on 16 vCPUs (AMD EPYC)."]}